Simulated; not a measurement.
{"formula": "Na2AgCaF6", "space_group": "P1", "property": "band gap", "method": {"name": "HSE06, without phonons or spin–orbit coupling", "program": "dft", "known_error": "We have no test on such magnets, and in our tests on 44 magnetic insulators of 3d metals HSE06 missed the measured gap by 0.7 eV on average."}, "notes": ["The least direct gap is taken within one spin.", "HSE06's band edges were sought on its k-mesh, at points where the ground state's bands lie at or near their edges, and where its own levels pointed to a narrower gap. So a place that symmetry doesn't fix is usually taken from those bands, and is only rough.", "Coordinates of k are in the reciprocal axes of the conventional cell.", "The remaining notes are on the crystal's structure and ground state.", "r²SCAN can choose the wrong magnetic order, or give one to a crystal that really has none."], "caution": "The crystal's structure or ground state is in some doubt; see the notes after the results.", "values": {"band_gap_eV": 2.87, "gap_type": "indirect", "valence_top_at": "zone-boundary point k = (0, 0.5, 0.5)", "conduction_bottom_at": "zone-boundary point k = (0.5, 0.5, 0.5)", "least_direct_gap_eV": 2.92, "least_direct_gap_at": "near k = (0.47, 0.71, 0.5)", "sizes_of_the_largest_moments_within_atomic_spheres_μB": {"Ag": 0.64}}, "structure": {"cell": {"a": 5.609, "b": 5.784, "c": 5.95, "alpha": 62.15, "beta": 89.88, "gamma": 62.03}, "sites": [["Na", "1a", 0, 0, 0], ["Na", "1a", 0.4958, 0.9993, 0.4966], ["Ag", "1a", 0.7096, 0.5767, 0.1232], ["Ca", "1a", 0.2108, 0.5678, 0.6317], ["F", "1a", 0.1148, 0.039, 0.3371], ["F", "1a", 0.2975, 0.1016, 0.7976], ["F", "1a", 0.4367, 0.4706, 0.3351], ["F", "1a", 0.6031, 0.4704, 0.8534], ["F", "1a", 0.8153, 0.7439, 0.3324], ["F", "1a", 0.914, 0.7483, 0.8454]], "relaxed_in": "r²SCAN", "starting_structure": "a calculated one from the Alexandria database"}, "ground_state": {"method": "r²SCAN", "program": "dft", "energy_above_hull_meV_per_atom": 66, "band_gap_eV": 1.06, "magnetic_order": "ferromagnetic", "kind_of_order_is_decided_in_this_method": false}, "notes_on_the_results": {"notes": ["Both edges belong to the minority spin.", "The remaining notes are on the crystal's structure and ground state.", "The magnetic order is undecided, since the lowest states are too close to rank with confidence.", "The gap depends on the order: in r²SCAN and on the same k-points, another state, with opposed spins and no net moment, has a gap that is 0.07 eV wider."]}, "run_times": {"this_property": ["HSE06 single point with band energies (10 atoms, 60 k-points, bands at 9 k-points, spin-polarised): 72 s on 16 vCPUs (Intel Xeon)."]}}